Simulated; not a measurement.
{"formula": "Tl2PbPuSe4", "space_group": "P2/m", "property": "relaxed structure and formation energy", "method": {"name": "r²SCAN+rVV10", "program": "dft", "known_error": "On compounds of Pa to Cm in our tests, with or without rVV10, it missed over 50 measured formation enthalpies by 0.07 to 0.08 eV per atom and 147 volumes by 2.2% on average."}, "notes": ["A learned potential took the relaxation's first steps, and DFT finished it. No distortion of lower symmetry was looked for, except any that an order of spins or orbitals brings, so the crystal may be unstable against one.", "The hull is built from a list of measured and predicted phases of these elements, in the same method. Most of those were relaxed by a learned potential and then loosely by DFT, which in a few left the potential's cell as it was.", "In our tests the cohesive energies of Th to Cm missed by up to 1 eV per atom.", "Without spin–orbit coupling, which lowers free atoms of Tl, Pb, Bi and Po, the cohesive energy is too high.", "The density takes Pu's mass number as 244.", "A label such as Tl1 counts that element's sites, in the structure's order.", "The formation energy is relative to hcp Tl, fcc Pb, distorted δ-Pu (not its usual form, antiferromagnetic in r²SCAN+rVV10, unlike the real metal) and trigonal Se.", "Our list of phases has no other structure of this formula, so none was compared.", "A partly filled 5f shell has several states in r²SCAN, and a calculation can end in one that is up to 0.1 eV per atom above the lowest, with another gap and another ranking of the magnetic orders.", "The moments on plutonium are the spins alone, without the orbital moment, which opposes the spin and is usually as large or larger. The real moments on plutonium, and their order, may be quite different, or they may vanish. With five 5f electrons plutonium's real moment is about 1 μB at most, and with six it is zero, so a larger spin here doesn't mean a larger real moment.", "Plutonium has no stable isotope, so this crystal is radioactive.", "r²SCAN+rVV10 can give a metal moments that are too large, or that the real one lacks, and can choose the wrong order."], "caution": "Some of these results are doubtful; see the notes after them.", "structure": {"cell": {"a": 7.44, "b": 4.274, "c": 7.87, "beta": 108.05}, "sites": [["Tl", "1a", 0, 0, 0], ["Tl", "1e", 0.5, 0.5, 0], ["Pb", "1f", 0, 0.5, 0.5], ["Pu", "1g", 0.5, 0, 0.5], ["Se", "2m", 0.2629, 0, 0.7166], ["Se", "2n", 0.2801, 0.5, 0.2898]], "relaxed_in": "r²SCAN+rVV10", "before_relaxation": {"source": "a calculated one from the Alexandria database", "space_group": "P2/m", "cell": {"a": 7.534, "b": 4.304, "c": 7.958, "beta": 108.05}, "sites": [["Tl", "1a", 0, 0, 0], ["Tl", "1e", 0.5, 0.5, 0], ["Pb", "1f", 0, 0.5, 0.5], ["Pu", "1g", 0.5, 0, 0.5], ["Se", "2m", 0.2635, 0, 0.715], ["Se", "2n", 0.2834, 0.5, 0.2935]]}}, "values": {"formation_energy_eV_per_atom": -0.954, "energy_above_hull_meV_per_atom": 14, "cohesive_energy_eV_per_atom": 3.74, "band_gap_eV": 0.0, "states_at_fermi_level_per_eV_per_atom": 0.16, "unenhanced_sommerfeld_coefficient_mJ_per_K2_per_mol_of_atoms": 0.38, "density_g_per_cm3": 8.21, "volume_Å3_per_atom": 29.74, "magnetic_order": "antiferromagnetic", "kind_of_order_is_decided_in_this_method": true, "net_moment_μB_per_formula_unit": 0.0, "formation_energy_with_spin_orbit_eV_per_atom": -0.897, "band_gap_with_spin_orbit_eV": 0.0, "states_at_fermi_level_with_spin_orbit_per_eV_per_atom": 0.16, "dimensions_of_bonding": 3, "is_polar": false, "nearest_neighbours_Å": {"Pu–Se": 2.81, "Pb–Se": 3.04, "Tl–Se": 3.19}, "neighbours": {"Tl1": "6 Se (4 at 3.34 and 2 at 3.39 Å) [TlSe₆ octahedron, angles 80 to 100°]", "Tl2": "6 Se (2 at 3.19 and 4 at 3.20 Å) [TlSe₆ octahedron, angles 78 to 102°]", "Pb": "6 Se at 3.04 Å [PbSe₆ octahedron, angles 83 to 97°]", "Pu": "6 Se (2 at 2.81 and 4 at 2.88 Å) [PuSe₆ octahedron, angles 84 to 96°]", "Se1": "1 Pu at 2.81 Å, 2 Pb at 3.04 Å and 3 Tl (2 at 3.20 and 1 at 3.39 Å)", "Se2": "2 Pu at 2.88 Å, 1 Pb at 3.04 Å and 3 Tl (1 at 3.19 and 2 at 3.34 Å)"}, "lowest_mixture_of_other_formulas": [{"formula": "Tl4PuSe4", "space_group": "C2/m", "share_of_atoms": 0.375, "formation_energy_eV_per_atom": -0.864, "structure_is_from": "Alexandria"}, {"formula": "Tl3PbPu2Se6", "space_group": "C2/m", "share_of_atoms": 0.333, "formation_energy_eV_per_atom": -1.118, "structure_is_from": "Alexandria"}, {"formula": "PbSe", "space_group": "Fm-3m", "share_of_atoms": 0.194, "formation_energy_eV_per_atom": -0.669, "structure_is_from": "the Materials Project"}, {"formula": "Pu2Se5", "space_group": "P4_2/nmc", "share_of_atoms": 0.097, "formation_energy_eV_per_atom": -1.448, "structure_is_by_analogy": true}], "energy_above_that_mixture_meV_per_atom": 14}, "notes_on_the_results": {"notes": ["The values with spin–orbit coupling rest on a further run, with no atom moved and the spins started along c. All the others leave it out. With Pa to Cm we haven't tested the coupling's effect on the formation energy against measurement, and it can differ much between functionals and between programs. The coupling's change in the states at the Fermi level is only rough, above all near a band's edge, since its tetrahedra aren't corrected for the bands' curvature. The states vary steeply with energy near the Fermi level, so their average can be far from the density at that level itself.", "The states at the Fermi level are averaged over about 0.1 eV. Its bands overlap so little that this average may be what gives it most of them, so they and the Sommerfeld coefficient are only rough.", "Through its 6 Se, Tl1 shares edges with 6 Tl, 4 Pb and 2 Pu, and corners with 6 Pu. Through its 6 Se, Tl2 shares edges with 6 Tl, 2 Pb and 4 Pu, and corners with 6 Pb. Through its 6 Se, Pb shares edges with 6 Tl, 2 Pb and 4 Pu, and corners with 6 Tl. Through its 6 Se, Pu shares edges with 6 Tl, 4 Pb and 2 Pu, and corners with 6 Tl.", "Any gap is under 0.05 eV, as the valence and conduction bands touch or nearly do. They are at most 0.01 eV apart. r²SCAN puts the filled 5f levels of plutonium too high and the empty ones too low, which can close a gap.", "With spin–orbit coupling any gap is at most 0.03 eV.", "Spin–orbit coupling's changes are from two runs, with it and without it. The run without it is a repeat from larger moments, since a first one ended in another state. The run without it has the ground state's energy to within 3 meV per atom, and no repeat with it ended clearly lower, though a few starts can't rule out a lower state.", "Its bands, in r²SCAN+rVV10, touch or overlap only slightly, and that functional can close a real gap."]}, "run_times": {"relaxation_and_ground_state": ["The learned potential PET-OMat, first guess at the structure, which DFT may not use (8 atoms): 12 s on 4 vCPUs (AMD EPYC).", "r²SCAN+rVV10 single point (8 atoms, 36 k-points, spin-polarised): 60 s on 4 vCPUs (Intel Xeon).", "r²SCAN+rVV10 single point, 16 runs (spin-polarised, light settings): from 22 s (8 atoms, 200 k-points) to 2.4 min (32 atoms, 60 k-points) on 16 vCPUs, summing to 12 min.", "r²SCAN+rVV10 relaxation, with its SCF unconverged (8 atoms, 168 k-points, spin-polarised): 2.4 min on 16 vCPUs (Intel Xeon).", "r²SCAN+rVV10 relaxation, 6 runs (spin-polarised): from 3.0 min (16 atoms, 192 k-points, 2 steps) to 16 min (8 atoms, 168 k-points, 9 steps) on 16 vCPUs, summing to 40 min.", "r²SCAN+rVV10 single point with band energies, 2 runs (16 atoms, 192 k-points, spin-polarised): 1.7 min (bands at 27 k-points) and 2.8 min (bands at 150 k-points) on 16 vCPUs (AMD EPYC).", "r²SCAN+rVV10 single point with density of states, 2 runs (16 atoms, 48 k-points, 384-point k-mesh for the density of states, spin-polarised): 54 s to 11 min each on 16 vCPUs (Intel Xeon).", "r²SCAN+rVV10+SOC single point with density of states, 3 runs (16 atoms, 48 k-points, 384-point k-mesh for the density of states): 17 to 68 min each on 16 vCPUs (Intel Xeon), summing to 2.4 h.", "r²SCAN+rVV10+SOC single point with band energies (16 atoms, 48 k-points, bands at 13 k-points): 8.7 min on 16 vCPUs (Intel Xeon).", "Together these used 59 vCPU-hours."]}}